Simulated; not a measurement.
{"formula": "SrZr4(AsO4)6", "space_group": "R-3", "property": "Seebeck coefficient against doping and temperature", "of": {"carriers": "electrons"}, "method": {"name": "Boltzmann equation at a constant relaxation time, on HSE06's bands with spin–orbit coupling, as our own script fitted them to its levels and r²SCAN's", "program": "The DFT code and BoltzTraP2 26.3.1", "known_error": "In our only tests with gaps over 1 eV in r²SCAN, on three oxides and TiCoSb, whose gaps reach 2.2 eV, it fell short of all 14 measured coefficients, typically by a third. Our checks add no k-points between the lines that a note describes, so a value can occasionally be off by several times what they show, above all where many bands cross near an edge, as in a supercell."}, "notes": ["Each mass is that of one parabolic band with as many electrons and the same conductivity or Seebeck coefficient.", "The values without an axis are for grains of all orientations side by side.", "While one sign of carrier conducts, the coefficient depends on how the relaxation time changes with energy, and not on its length. The second set of values has scattering in proportion to the density of states, which in doped crystals missed measurements by more, nearly always falling short, and sometimes had the wrong sign.", "The highest power factor is sought among the dopings of 10¹⁷ to 10²¹ per cm³ that give the coefficient the carriers' own sign, and leave the Fermi level within 0.5 eV of the gap.", "Doping only moves the Fermi level in the static crystal's bands, which is crude at 10²¹ per cm³. Phonon drag and polarons are left out, and whether the crystal can be so doped or so heated isn't calculated.", "The remaining notes are on the crystal's structure and ground state.", "The gap in r²SCAN is typically 20 to 30% too narrow, by our tests."], "structure": {"cell": {"a": 8.992, "c": 24.056}, "sites": [["Sr", "3a", 0, 0, 0], ["Zr", "6c", 0, 0, 0.1469], ["Zr", "6c", 0, 0, 0.3561], ["As", "18f", 0.0073, 0.287, 0.7477], ["O", "18f", 0.0131, 0.1811, 0.0862], ["O", "18f", 0.0019, 0.8111, 0.192], ["O", "18f", 0.0727, 0.2191, 0.4016], ["O", "18f", 0.0805, 0.216, 0.696]], "relaxed_in": "r²SCAN", "starting_structure": "a calculated one from the Materials Project"}, "values": {"net_doping_per_cm3": [1e+18, 1e+19, 1e+20, 1e+21], "seebeck_coefficient_microvolt_per_K": {"300 K": [-688, -489, -290, -92], "600 K": [-747, -548, -350, -155], "900 K": [-780, -582, -383, -186]}, "seebeck_coefficient_with_scattering_by_density_of_states_microvolt_per_K": {"300 K": [-671, -473, -274, -86], "600 K": [-756, -558, -361, -177], "900 K": [-801, -603, -405, -212]}, "seebeck_coefficient_by_axis_microvolt_per_K": {"a": {"300 K": [-682, -484, -284, -83], "600 K": [-740, -541, -343, -148], "900 K": [-773, -575, -376, -179]}, "c": {"300 K": [-769, -571, -372, -162], "600 K": [-800, -601, -402, -198], "900 K": [-821, -623, -424, -222]}}, "conductivity_over_relaxation_time_1e18_per_ohm_m_s": {"300 K": [0.0068, 0.068, 0.66, 4.9], "600 K": [0.0043, 0.043, 0.42, 3.6], "900 K": [0.0034, 0.034, 0.34, 3.1]}, "conductivity_over_relaxation_time_by_axis_1e18_per_ohm_m_s": {"a": {"300 K": [0.0095, 0.095, 0.92, 6.5], "600 K": [0.0057, 0.057, 0.56, 4.6], "900 K": [0.0044, 0.044, 0.44, 3.9]}, "c": {"300 K": [0.0013, 0.013, 0.14, 1.6], "600 K": [0.0015, 0.015, 0.15, 1.5], "900 K": [0.0015, 0.015, 0.15, 1.4]}}, "fermi_level_above_the_conduction_band_bottom_eV": {"300 K": [-0.16, -0.1, -0.04, 0.03], "600 K": [-0.37, -0.25, -0.13, 0.0], "900 K": [-0.59, -0.41, -0.23, -0.03]}, "conductivity_mass_in_electron_masses": {"300 K": [4.2, 4.2, 4.3, 5.8], "600 K": [6.5, 6.5, 6.6, 7.8], "900 K": [8.2, 8.2, 8.3, 9.2]}, "seebeck_mass_in_electron_masses": {"300 K": [4.5, 4.5, 4.4, 3.2], "600 K": [3.6, 3.5, 3.5, 3.2], "900 K": [3.1, 3.1, 3.0, 2.8]}, "highest_power_factor_over_relaxation_time_1e10_W_per_m_K2_s": {"300 K": 7.1, "600 K": 9.0, "900 K": 11}, "doping_at_that_power_factor_per_cm3": {"300 K": 3e+20, "600 K": 7e+20, "900 K": 1e+21}, "seebeck_coefficient_at_that_power_factor_microvolt_per_K": {"300 K": -194, "600 K": -190, "900 K": -189}, "gap_of_these_bands_eV": 6.4}, "ground_state": {"method": "r²SCAN", "program": "dft", "energy_above_hull_meV_per_atom": 0, "magnetic_order": "none"}, "notes_on_the_results": {"notes": ["The bands are r²SCAN's, corrected by a fit to HSE06's own levels at 32 k-points. Near the edges the fit misses a point that is left out of it by about 3 meV, on average.", "The bands have a gap of 6.40 eV, against a gap of 5.16 eV in r²SCAN with spin–orbit coupling.", "Within 0.3 eV of their bottom, the conduction bands have minima at a point near k = (0.69, −0.35, 0.35) (2 valleys), at the zone-boundary point k = (0, 0, 1.5) (one valley, 0.03 eV higher) and at the zone-boundary point k = (0, 0.5, 1) (one valley, 0.12 eV higher). Here k is in the reciprocal axes of the conventional cell. Valleys with a barrier of under 15 meV between them count as one. Where two bands cross, the interpolation can make the crossing look like a valley.", "The sums count the calculated bands' states within 1.2 eV of the band edges, with BoltzTraP2's limit on the Fermi function's argument (fd._FD_XMAX) set to 60. For the second set, our script finds the mean squared velocity at each energy in bins of 0.005 meV, on up to eight randomly shifted k-meshes.", "BoltzTraP2 interpolated the bands from 143 k-points that symmetry leaves distinct, and misses further points near the edges by about 3 meV. The crystal's lattice planes lie up to 8.0 Å apart, so each k-point near a band edge was put on a line of 12 across the zone, at right angles to those planes. As a check, the sums were repeated with lines of half as many, and with a Fourier series that is smoother from one line to the next, each time with other random shifts. That changes the given tables of Seebeck coefficients and conductivities by 4% or less, with a coefficient's size taken as at least 86 μV/K and at most 500."]}, "run_times": {"this_property": ["r²SCAN+SOC single point with band energies, 4 runs (35 atoms, 16 k-points): from 14 s (bands at 4 k-points) to 1.7 min (bands at 46 k-points) on 16 vCPUs (AMD EPYC), summing to 2.9 min.", "Gaussian-process model of a hybrid's correction to the bands, 3 runs: 1 to 2 s each on 4 vCPUs (AMD EPYC), summing to 5 s.", "HSE06+SOC single point with band energies, 5 runs (35 atoms, 2×2×2 k-mesh, light settings): from 2.0 min (bands at 5 k-points) to 3.9 min (bands at 6 k-points) on 32 vCPUs (AMD EPYC), summing to 14 min.", "r²SCAN+SOC single point with band energies, 3 runs (35 atoms, 16 k-points, bands at 39 k-points): 2.8 to 5.7 min each on 16 vCPUs (Intel Xeon), summing to 14 min.", "BoltzTraP2, band interpolation and Boltzmann transport, 3 runs (35 atoms, 40 bands): from 32 s (143 irreducible k-points) to 36 s (72 irreducible k-points) on 4 vCPUs (AMD EPYC), summing to 1.7 min.", "BoltzTraP2, band interpolation and search for valleys (35 atoms, 40 bands, 32 irreducible k-points): 3 s on 4 vCPUs (AMD EPYC).", "Together these used 12 vCPU-hours."]}}